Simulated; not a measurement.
{"fragment": "SiHCl2", "formula": "SiHCl2", "face": "tetragonal MoSi₂(110)", "about": "Part of a network of reactions for the thermal atomic layer deposition of MoSi2 on itself. The slab was cut from the crystal at rev-vdW-DF2's lattice (a = 3.215, c = 7.867 Å), and is 6.8 Å thick, with its lowest 50% of atoms held and Mo and Si outermost. In rev-vdW-DF2 its surface energy is 8% above that of the lowest face that was tried, (112), at chemical potentials midway between those of the film's equilibria with its two neighbouring solids. In rev-vdW-DF2's tests of this slab with Cl, CO and an adatom, a finer k-mesh than the energies' moved an energy of adsorption by up to 0.005 eV (0.2%), a wider cell (where the site was the same) by 0.007 eV (0.3%), and more held layers by 0.04 eV (2.1%), where the percentages are of those energies' mean size. The film is taken to be this form of the crystal, though it may grow in another, or be amorphous.", "method": "Plane-wave PAW DFT. rev-vdW-DF2 made the structures and vibrations, from starts that learned potentials proposed, and r²SCAN+rVV10, optB88-vdW and RPBE are single points on those structures. optB88-vdW is close kin to rev-vdW-DF2, so their agreement shows little, and RPBE has no dispersion, so it binds large fragments too weakly. A star marks what is adsorbed. Each fragment is alone in its cell on a clean face, where a film that grows is crowded and rough. Energies are electronic, with no zero-point energy unless they say so. The slab is Mo28Si56, with its lowest 42 atoms held, in a cell of 1.25 nm² by 22.5 Å, with a dipole correction. Its k-mesh is 2×2 shifted for structures and 3×3 for energies, which are extrapolated from a Gaussian smearing of 0.2 eV. Each energy had a search for lower electronic states. rev-vdW-DF2's also tested for a magnet, and the other methods have spin only where it found one. Free molecules and solids were relaxed in rev-vdW-DF2 too, in cells and meshes of their own, and each method has one cutoff for them and the slab. Atoms count as bonded within 1.22 times the sum of their covalent radii plus 0.1 Å, and hollows of different stacking aren't told apart. Wavenumbers are with the slab held still, so by the reduced mass the stretch of a bond to one of its atoms is too low, by up to about half where that atom is much the lighter.", "search": "The learned potential PET-MAD relaxed 112 starts, which were made by docking it at random sites. It then tried 64 changes to the lowest. Another learned potential relaxed 144 more starts. DFT relaxed 5 of the proposed structures.", "known_errors": ["Against 9 binding energies of H, O and small molecules on Ru, Rh and Ir, derived from measurements, the mean absolute error was 0.33 eV (29% of the mean size) in rev-vdW-DF2, 0.49 (43%) in r²SCAN+rVV10, 0.33 (29%) in optB88-vdW and 0.29 (25%) in RPBE. In rev-vdW-DF2, all of them were too strong. RPBE's error is mostly that of NH₃ and two alkanes, which it binds too weakly or not at all. In rev-vdW-DF2, 7 differences between them of over 0.2 eV (0.61 on average) were 25% off, and 100% had the right sign. So rev-vdW-DF2 missed our pass mark (0.2 eV and 25%, with differences under 50% off and 85% right in sign). Trends between faces are barely tested. No measured case had a halogen, a precursor or a large ligand, or was on Mo or a compound.", "A random 75 early fragments were searched again, about three times as hard and from another seed. In rev-vdW-DF2 that found a state over 0.1 eV lower (3% of a mean formation energy) in 6 of them, by at most 0.8 eV. The larger ones among them had had about 50 to 65 starts on PET-MAD, where later ones have 112."], "first_starts_that_became_something_else_on_PET-MAD": {"SiH* + 2 Cl*": 3, "SiCl* + Cl* + H*": 2}, "formation_energy_eV": {"reaction": "2 HCl(g) + SiH4(g) → SiHCl2* + 2.5 H2(g)", "rev-vdW-DF2": -3.06, "r²SCAN+rVV10": -3.0, "optB88-vdW": -3.06, "RPBE": -1.8, "range": "1.26 eV, 46% of their mean size (0.06 eV without RPBE)", "signs": "agree"}, "in_rev-vdW-DF2": {"bonded": "Cl to 1 Mo (×2); Si to 1 Mo and 1 Si", "bonds_to_the_slab_Å": {"Cl1–Mo(s)": [2.67], "Si2–Mo(s)": [2.52], "Si2–Si(s)": [2.72], "Cl4–Mo(s)": [2.72]}, "own_bonds_Å": {"Cl1–Si2": 2.33, "Si2–H3": 1.5, "Si2–Cl4": 2.33}, "bader_charge_e": -0.6, "bader_charges_e": {"Cl1": -0.66, "Si2": 1.34, "H3": -0.61, "Cl4": -0.66}, "work_function_eV": {"clean": 4.45, "with_it": 4.72}, "d_band_centre_of_the_bonded_atoms_when_clean_eV": -0.11, "largest_move_of_a_slab_atom_Å": 0.26, "wavenumbers_cm-1": "73 95 111 155 162 176 245 258 289 657 681 2077", "poses_and_their_eV_above_it_on_the_structures_mesh": [["Cl to 1 Mo (×2); Si to 1 Mo and 1 Si", 0.0], ["Cl to 1 Mo (×2); Si to 1 Mo and 1 Si", 0.06], ["Cl to 1 Mo; Si to 1 Mo", 0.07]], "structure_Å": "Cl1 0.00 0.00 2.41; Si2 -0.22 2.30 2.16; H3 0.01 2.55 3.62; Cl4 -2.53 2.15 2.43; Mo(s) -0.19 -0.99 -0.05; Si(s) -1.12 1.39 -0.24; Mo(s) 0.56 3.30 -0.02; Mo(s) -3.59 1.95 -0.06"}, "run_times": ["a search for a fragment's poses with the learned potential PET-MAD (88 atoms): 380 s on 16 vCPUs (Intel Xeon).", "relaxations with a learned potential, and not DFT (88 atoms): 20 s on one shared H100.", "rev-vdW-DF2 relaxation of a slab, 6 runs (84 to 88 atoms): 23 to 276 s each on 16 vCPUs (AMD EPYC, Intel Xeon).", "rev-vdW-DF2 single point on a slab, with a search for lower electronic states, 3 runs (84 to 88 atoms): 35 to 571 s each on 16 vCPUs (AMD EPYC, Intel Xeon).", "r²SCAN+rVV10 single point on a slab, with a search for lower electronic states, 2 runs (84 to 88 atoms): 125 to 251 s each on 16 vCPUs (AMD EPYC, Intel Xeon).", "optB88-vdW single point on a slab, with a search for lower electronic states, 2 runs (84 to 88 atoms): 47 to 63 s each on 16 vCPUs (AMD EPYC, Intel Xeon).", "RPBE single point on a slab, with a search for lower electronic states, 2 runs (84 to 88 atoms): 101 to 121 s each on 16 vCPUs (Intel Xeon).", "rev-vdW-DF2 force constants of an adsorbate by finite differences in the DFT code (88 atoms): 522 s on 16 vCPUs (Intel Xeon)."]}